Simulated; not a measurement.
{"formula": "MgGeTeO6", "space_group": "P-31c", "property": "point defect", "of": {"defect": "Ge vacancy"}, "method": {"name": "r²SCAN supercell at one k-point, searched from several starting structures in PBEsol, corrected for its size, and set against HSE06's band edges", "program": "VASP 6.6.1, with our DFT code for the band edges and the permittivity, and pydefect 0.10.1 for the correction", "known_error": "This sort of defect wasn't checked systematically, but donors' levels deeper than 0.1 eV were 0.4 eV from measured ones on average, and anion vacancies' 0.6 eV, and localised holes were up to 0.8 eV too deep; formation energies were 0.5 eV off for Schottky and Frenkel pairs, nearly all in halides, and a like calculation of neutral oxygen vacancies was 0.8 eV off."}, "notes": ["Charges from +4 to −4 were calculated, in a supercell of 72 atoms whose images lie 9.9 Å apart. There, at one mean-value k-point, away from Γ, VASP relaxed 72 defect structures with PBEsol, and then, with r²SCAN, the best at each charge that the defect held. A relaxation stops, often at its first step in the second functional, once it is predicted to gain under 4 meV more in the first or 8 meV in the second, and that gain is counted. One that runs out of steps may have up to 50 meV left. The size correction (after Kumagai and Oba) uses a static permittivity of 7.8 to 10.6 by axis.", "At a charge of −2 or above, the vacancy's holes can bond the anions around it in many ways. So further starting structures brought those anions together, or moved one towards the empty site. The most promising new structures, if any, were also relaxed in r²SCAN, and count where it finds them clearly lower. A still lower one isn't ruled out.", "The remaining notes are on the crystal's structure and ground state.", "The gap in r²SCAN is typically 20 to 30% too narrow, by our tests."], "caution": "Some of these results are doubtful; see the notes after them.", "structure": {"cell": {"a": 4.969, "c": 9.096}, "sites": [["Mg", "2b", 0, 0, 0], ["Ge", "2c", "1/3", "2/3", 0.25], ["Te", "2d", "2/3", "1/3", 0.25], ["O", "12i", 0.0045, 0.359, 0.1354]], "relaxed_in": "r²SCAN", "starting_structure": "a calculated one from the Alexandria database"}, "values": {"host_band_gap_eV": 4.73, "stable_charges": null, "transition_levels": [{"charges": "-1/-2", "above_valence_band_eV": null, "below_conduction_band_eV": null}, {"charges": "-2/-3", "above_valence_band_eV": null, "below_conduction_band_eV": null}, {"charges": "-3/-4", "above_valence_band_eV": 4.03, "below_conduction_band_eV": 0.7, "kind": "hole localised at the defect"}], "formation_energy_with_fermi_level_at_valence_band_top_eV": {"+1": 5.56, "0": 7.33, "-1": null, "-2": 12.45, "-3": 15.35, "-4": 19.38}, "formation_energy_with_fermi_level_in_mid_gap_eV": null, "growth_for_these_energies": {"chemical_potentials_from_elements_at_0_K_eV": {"Ge": -3.44}, "in_equilibrium_with": ["solid GeO₂ from the Materials Project", "solid Mg₃TeO₆ from the Materials Project", "solid Mg₂Te₃O₈ from the Materials Project"]}, "unpaired_electrons": {"-2": 0, "-3": 1, "-4": 0}}, "ground_state": {"method": "r²SCAN", "program": "our DFT code", "energy_above_hull_meV_per_atom": 0, "magnetic_order": "none"}, "notes_on_the_results": {"notes": ["Aligned by the mean electrostatic potential, HSE06's valence-band top lies 0.92 eV below r²SCAN's, and its conduction-band bottom 0.32 eV above r²SCAN's, whose gap is 3.49 eV with the supercell's settings. These values leave out spin–orbit coupling, which hardly changes the ground state's gap. Unless it is said below, a deep level stays put while those edges move, so its depth changes by that edge's shift.", "The level (−1/−2) isn't settled: at a charge of −1, its hole might trap itself in so polar a crystal, and no distortion that would trap it was calculated. Whatever that state's energy, the charges 0 and −2 cross 2.56 eV above the valence-band top and 2.17 eV below the conduction-band bottom. The level (−2/−3) isn't settled, since if the localised hole comes out too deep, it comes out too near the valence band. The crossing (−2/−4) doesn't depend on that, and lies 3.47 eV above the valence-band top. At the level (−3/−4) the hole is localised on a single O (one with 1 Mg and 1 Te neighbours). Its energy is taken from the orbital that it empties, in the distorted cell with that orbital filled, since r²SCAN would spread it out, and moves with the valence-band top from r²SCAN to HSE06.", "At a charge of −4, its 6 nearest O (at first 1.90 Å away) move about 0.15 Å outwards. At a charge of −2, its 6 nearest O (at first 1.90 Å away) move by up to 0.3 Å outwards and 0.2 Å inwards, and two O have formed a bond of 1.48 Å. At a charge of 0, one O atom nearby moves 1.7 Å, into the empty site, and then has 2 O at 1.43 to 1.52 Å. At a charge of +1, with one unpaired electron and 84% of the atoms' spin on three O, one O atom nearby moves 1.7 Å, and then has 2 O at 1.38 Å. At a charge of +3, with one unpaired electron and 56% of the atoms' spin on three O, one O atom nearby moves 1.7 Å, into the empty site, and then has 2 O at 1.35 to 1.39 Å. At a charge of −3 the defect has the localised hole. 76% of its orbital is on one O, with 13% on another O nearby. The first O's bond to Te, of 1.82 Å, lengthens by 0.10 Å, and its bond to Mg, of 1.95 Å, lengthens by 0.12 Å.", "By these energies the crystal can't form from O₂ at 1000 K and 1 bar (−1.10 eV for O), so the growth that needs the least of that gas is taken, whether or not it is the best.", "The following capture's numbers are only for information, and aren't settled, since it isn't known whether both of its states are stable. At a charge of +1 the defect can capture an electron from the conduction-band bottom, which frees 2.96 eV. The atoms then move, by 2.6 amu^½ Å in mass-weighted distance, and give 1.18 eV to phonons, so the emission peaks at 1.77 eV. Of that relaxation, 0.41 eV is the correction for the cell's size, mostly for the ions' polarisation beyond it. The motion and its forces are only those within the cell. By the forces that set off that motion, the phonons' mean energy is 70 meV, and so the Huang–Rhys factor is 17. That makes the band 0.68 eV wide at half its height in the cold, and 0.73 eV at 300 K. The two states' parabolas cross 0.67 eV up, which is the classical barrier to capture without light. Any error in HSE06's gap passes into these energies.", "These further numbers aren't settled. A state at a charge of −1 isn't counted, since this method can't put a further, loosely held hole on the same footing as the trapped first one. If it is counted, then by r²SCAN's own states, at +4, +3, +2, +1, 0, −1, −2, −3 and −4, without the trapped one, (0/−1) lies 2.28 eV below the conduction-band bottom, and (−1/−2) lies 2.06 eV below the conduction-band bottom.", "At a charge of +3, but for the move of the valence-band top to HSE06's, holes are bound hardly more deeply than in the perfect crystal, if at all, and may lie on the host. So that charge isn't counted. With the Fermi level at the valence-band top, Te on Ge's site and a distant vacancy of Te together cost 2.7 eV less, so there this vacancy may turn into such a pair. With the Fermi level at the conduction-band bottom, Mg on Ge's site and a distant vacancy of Mg together cost 2.8 eV less, so there this vacancy may turn into such a pair. By this method a hole also traps itself in the perfect crystal, by 0.76 eV, so no more than the rest of its depth binds it to the defect. Whether a charge more positive than −1 is stable isn't known, since that turns on an energy that this method can't give.", "These numbers aren't settled, and are only for information. The charges that came out stable are +3, +1, 0, −2, −3 and −4. With the Fermi level at the valence-band top, the formation energy came out at 4.62 eV at a charge of +3, 5.10 eV at +2 and 12.20 eV or less at −1. A bound isn't a run's energy, but that of the next charge with a weakly bound carrier added. Counted from the valence-band top, the runs put the level (+3/+1) at 0.47 eV, the level (+1/0) at 1.77 eV, the level (0/−2) at 2.56 eV and the level (−2/−3) at 2.90 eV. In mid-gap the formation energy came out at 7.33 eV.", "The size correction reaches 5.0 eV, so the energy at a charge of −2 and −4 is less sure. Only the nearest neighbours are listed, so longer bonds may be left out. HSE06 often makes so wide a gap too narrow, by a few tenths of an eV or, in the widest, by over 2 eV, so levels may lie further from one edge or both than is given, and one just inside the true gap may be missed. The edges' error also passes into the formation energies of charged states, and of those with a shallow or localised carrier."]}, "run_times": {"this_property": ["Our DFT code, r²SCAN single point (18 atoms, 75 k-points): 8 s on 4 vCPUs (Intel Xeon Platinum 8488C).", "Our DFT code, HSE06 single point with band energies (18 atoms, 32 k-points, bands at 3 k-points): 45 s on 16 vCPUs (Intel Xeon Platinum 8488C).", "Our DFT code, r²SCAN single point with band energies (18 atoms, 144 k-points, bands at 4 k-points): 15 s on 4 vCPUs (Intel Xeon 6975P-C).", "Our DFT code, r²SCAN DFPT Γ-point phonons, permittivity and Born charges with their ground state (18 atoms, 75 k-points, further k-points of its own for the field's response): 29 s on 16 vCPUs (AMD EPYC).", "pydefect, finite-size charge corrections, 77 runs: 1 to 6 s each on 4 vCPUs, summing to 3.5 min.", "Its runs, timed or not, include those on the perfect crystal, and any on an element, but not those behind its hull of competing phases."]}}